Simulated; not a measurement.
{"formula": "LiTaO3", "space_group": "R3m", "property": "relaxed structure and formation energy", "method": {"name": "r²SCAN", "program": "dft", "known_error": "On oxides and halides in our tests, it missed measured formation enthalpies by 0.07 eV per atom and volumes by 1% on average. Its competing phases and elements may have used any of our builds. Put on one zero, their energies agreed within 0.13 meV per atom in nine of ten, but about one magnetic run in fifty ended in another state."}, "notes": ["A learned potential took the relaxation's first steps, and DFT finished it. No distortion of lower symmetry was looked for, except any that an order of spins or orbitals brings, so the crystal may be unstable against one.", "The values with spin–orbit coupling rest on a further run, with no atom moved. All the others leave it out.", "The hull is built from a list of measured and predicted phases of these elements, in the same method. Most of those were relaxed by a learned potential and then loosely by DFT, which in a few left the potential's cell as it was.", "In our tests the cohesive energies of 22 transition metals missed by 0.4 eV per atom on average, and a compound carries its elements' errors in proportion.", "The formation energy is relative to bcc Li, bcc Ta and O₂ molecules.", "In a wide-gap oxide of Ti, V, Nb, Ta, Mo or W, the gap in r²SCAN is typically 0 to 15% below the measured edge of absorption, by our tests.", "With spin–orbit coupling a gap in r²SCAN is usually too narrow, so it needn't be nearer the real one than the gap without."], "values": {"formation_energy_eV_per_atom": -2.841, "energy_above_hull_meV_per_atom": 105, "cohesive_energy_eV_per_atom": 6.45, "band_gap_eV": 3.59, "gap_is_direct": false, "least_direct_gap_eV": 4.56, "density_g_per_cm3": 6.38, "volume_Å3_per_atom": 12.27, "magnetic_order": "none", "formation_energy_with_spin_orbit_eV_per_atom": -2.838, "band_gap_with_spin_orbit_eV": 3.47, "least_direct_gap_with_spin_orbit_eV": 4.44, "dimensions_of_bonding": 3, "is_polar": true, "nearest_neighbours_Å": {"Ta–O": 1.89, "Li–O": 2.03}, "neighbours": {"Li": "3 O at 2.03 Å [LiO₃, with angles of 81°]", "Ta": "6 O (3 at 1.89 and 3 at 2.09 Å) [TaO₆ octahedron, uneven bonds, angles 79 to 99°]", "O": "2 Ta at 1.89 and 2.09 Å and 1 Li at 2.03 Å"}, "shortest_distances_of_other_pairs_Å": {"Li–Ta": 2.76, "Li–Li": 3.95, "Ta–Ta": 3.95}, "lowest_mixture_of_other_formulas": [{"formula": "LiTa3O8", "space_group": "C2/c", "share_of_atoms": 0.6, "formation_energy_eV_per_atom": -3.04, "structure_is_from": "the Materials Project"}, {"formula": "Li3TaO4", "space_group": "C2/c", "share_of_atoms": 0.4, "formation_energy_eV_per_atom": -2.71, "structure_is_from": "the Materials Project"}], "energy_above_that_mixture_meV_per_atom": 67}, "measured": ["Measured on LiTaO3 (R3c): band gap 4.7 eV.", "Measured on LiTaO3 (R3c): band gap 4.5 eV (UV absorption edge).", "Measured on LiTaO3 (R3c): density 7.3 g/cm³.", "Measured on LiTaO3 (3m, R3c): density 7.45 g/cm³ (single crystal).", "Measured on LiTaO3 (trigonal, R3c): density 7.45 g/cm³ (single crystal, 298 K).", "Measured on LiTaO3 (hexagonal, R3c): formation enthalpy -1419.2 kJ/mol (298 K).", "Measured on LiTaO3 (rhombohedral, R3c): formation enthalpy -1416 kJ/mol (powder, 298 K, oxide melt solution calorimetry with thermochemical cycle).", "Measured on LiTaO3 (R3c): smallest direct gap 4.9 eV (298 K).", "Measured on LiTaO3 (R3c): volume 10.57 Å³/atom (293 K, diffraction).", "Measured on LiTaO3 (R3c): volume 10.56 Å³/atom (diffraction)."], "structure": {"cell": {"a": 5.509, "c": 7.002}, "sites": [["Li", "3a", 0, 0, 0], ["Ta", "3a", 0, 0, 0.3948], ["O", "9b", 0.1602, 0.8398, 0.1917]], "relaxed_in": "r²SCAN", "before_relaxation": {"source": "a calculated one from the Alexandria database", "space_group": "R3m", "cell": {"a": 5.56, "c": 7.074}, "sites": [["Li", "3a", 0, 0, 0], ["Ta", "3a", 0, 0, 0.3958], ["O", "9b", 0.1606, 0.8394, 0.1939]]}}, "notes_on_the_results": {"notes": ["Through its 3 O, Li shares a face with 1 Ta, and corners with 3 Ta. Through its 6 O, Ta shares a face with 1 Li, and corners with 3 Li and 6 Ta (Ta–O–Ta 166°).", "The crystal lies 105 meV per atom above another structure of this formula, a measured one (COD 2101846) in space group R3c. That structure has a formation energy of −2.946 eV per atom and 10.5 Å³ per atom, and is listed with 10 atoms in its primitive cell. On its own mesh of k-points, that structure's gap is 4.4 eV in r²SCAN.", "No moments survive from a start with parallel spins.", "The band gap is indirect, from the zone-boundary point k = (0, 0, 1.5) to a point near k = (0.07, 0, 0.07). The least direct gap lies at a point near k = (0.07, 0, 0.07). Here k is in the reciprocal axes of the conventional cell."]}, "run_times": {"relaxation_and_ground_state": ["The learned potential PET-MAD, first guess at the structure, which DFT may not use (5 atoms): 16 s on 4 vCPUs (AMD EPYC).", "r²SCAN single point, 3 runs (5 atoms): from 4 s (108 k-points) to 10 s (686 k-points) on 4 vCPUs, summing to 19 s.", "r²SCAN relaxation (5 atoms, 128 k-points, 5 steps): 7 s on 4 vCPUs (Intel Xeon).", "r²SCAN single point with band energies, 4 runs (5 atoms, 128 k-points): from 5 s (bands at 30 k-points) to 11 s (bands at 98 k-points) on 4 vCPUs, summing to 30 s.", "r²SCAN+SOC single point with band energies, 2 runs (5 atoms, 108 k-points): 6 s (bands at 9 k-points) and 11 s (with a search for the band edges over many further k-points) on 4 vCPUs (Intel Xeon).", "Together these used 5.9 vCPU-minutes."]}}